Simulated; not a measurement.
{"formula": "CdGa4As4Se", "space_group": "R3m", "property": "surface energy and band edges", "of": {"face": "(1 0 -1 4)", "terminations": ["GaAs, with Ga at 0.64 Å beneath it as cut", "CdAs, with GaAs at 0.70 Å and GaAs at 1.32 Å beneath it as cut"]}, "method": {"name": "r²SCAN on a slab", "program": "dft"}, "notes": ["The cut breaks 8.5 Ga–As (2.46 to 2.47 Å) and 2.8 Cd–Se (2.64 Å) bonds per nm², for the two new faces together.", "The slab's two sides differ, so its energy and stress are their means, and any pair of numbers is in the order of the terminations.", "The slab is bare and stoichiometric. A learned potential (PET-OMat) chose its cut."], "caution": "Some of these results are doubtful; see the notes after them.", "structure": {"cell": {"a": 4.042, "c": 50.452}, "sites": [["Cd", "3a", 0, 0, 0], ["Ga", "3a", 0, 0, 0.1964], ["Ga", "3a", 0, 0, 0.4004], ["Ga", "3a", 0, 0, 0.5941], ["Ga", "3a", 0, 0, 0.7984], ["As", "3a", 0, 0, 0.0513], ["As", "3a", 0, 0, 0.2453], ["As", "3a", 0, 0, 0.4493], ["As", "3a", 0, 0, 0.8473], ["Se", "3a", 0, 0, 0.6422]], "relaxed_in": "r²SCAN", "starting_structure": "a calculated one from the Materials Project", "slab": {"atoms": 120, "thickness_A": 20.2, "surface_cell": {"a": 8.08, "b": 17.45, "gamma": 90.0}}}, "values": {"mean_surface_energy_J_per_m2": null, "ionisation_energy_eV": null, "electron_affinity_eV": null}, "ground_state": {"method": "r²SCAN", "program": "dft", "energy_above_hull_meV_per_atom": 24, "magnetic_order": "none"}, "notes_on_the_results": {"notes": ["As cut, the slab has an electric field inside, from a polar cut or from charge that passes between its sides, and it wasn't relaxed. Another termination of this face needn't have one. Such a field tilts a slab's levels, and makes its energy depend on its thickness. So its figures are unreliable, and none is given as a value.", "The remaining notes are on the crystal's structure and ground state.", "At its size, the gap in r²SCAN is typically 20 to 40% too narrow, by our tests, and can be under half the real one."], "on_the_method": {"known_error": "None applies, since it gives no value."}}, "run_times": {"this_property": ["The learned potential PET-OMat, first guess at the structure, which DFT may not use (10 atoms): 10 s on 4 vCPUs (Intel Xeon).", "The learned potential PET-OMat, screening and relaxations of candidate slabs, 5 runs (at most 128 atoms): from 37 s (1 face) to 5.0 min (14 faces) on 16 vCPUs (AMD EPYC), summing to 9.4 min.", "r²SCAN relaxation in a fixed cell, 5 runs (cell with vacuum): from 2.5 min (60 atoms, 8 k-points, 4 steps) to 10 min (120 atoms, 6 k-points, 8 steps) on 16 vCPUs (Intel Xeon), summing to 27 min.", "r²SCAN relaxation in a fixed cell (60 atoms, 6 k-points, cell with vacuum, 4 steps): 3.9 min on 4 vCPUs (Intel Xeon 6975P-C).", "r²SCAN single point, 8 runs: from 51 s (10 atoms, 136 k-points) to 11 min (90 atoms, 7 k-points, cell with vacuum) on 4 vCPUs, summing to 33 min.", "r²SCAN single point, 22 runs: from 14 s (60 atoms, 3 k-points, cell with vacuum) to 14 min (100 atoms, 28 k-points, cell with vacuum) on 16 vCPUs, summing to 70 min.", "r²SCAN single point with band energies, 3 runs (cell with vacuum): from 5.2 min (90 atoms, 7 k-points, bands at 15 k-points) to 7.9 min (90 atoms, 8 k-points, bands at 17 k-points) on 16 vCPUs, summing to 19 min.", "r²SCAN single point with band energies (10 atoms, 100 k-points, bands at 1 k-point): 29 s on 4 vCPUs (AMD EPYC 7R43).", "HSE06 single point with band energies (10 atoms, 100 k-points, bands at 1 k-point): 25 s on 16 vCPUs (AMD EPYC).", "HSE06 single point, 3 runs (cell with vacuum): from 2.3 min (60 atoms, 3 k-points) to 5.4 min (60 atoms, 4 k-points) on 16 vCPUs, summing to 12 min.", "Together these used 39 vCPU-hours.", "These runs were for 8 cuts of its faces together."]}}